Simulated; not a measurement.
{"formula": "Cs3Ac2NpS6", "space_group": "C2/m", "property": "altermagnetism and spin splitting", "method": {"name": "r²SCAN+rVV10", "program": "dft", "known_error": "Its classing of a given order agreed with a second analysis for all 137 antiferromagnets in our tests, so it is as sure as the calculated order and structure."}, "notes": ["These values belong to the calculated collinear order, which may well not be the real one, and another order would have others.", "The values leave out spin–orbit coupling.", "The remaining notes are on the crystal's structure and ground state.", "A partly filled 5f shell has several states in r²SCAN, and a calculation can end in one that is up to 0.1 eV per atom above the lowest, with another gap and another ranking of the magnetic orders.", "The moments on neptunium are the spins alone, without the orbital moment, which opposes the spin and is usually as large or larger. The real moments on neptunium, and their order, may be quite different, or they may vanish.", "r²SCAN puts the filled 5f levels of neptunium too high and the empty ones too low, so the real gap may be much wider than r²SCAN's.", "With spin–orbit coupling a gap in r²SCAN+rVV10 is usually too narrow, so it needn't be nearer the real one than the gap without.", "r²SCAN+rVV10 can choose the wrong magnetic order, or give one to a crystal that really has none."], "structure": {"cell": {"a": 7.564, "b": 13.099, "c": 8.432, "beta": 107.4}, "sites": [["Cs", "2a", 0, 0, 0], ["Cs", "4g", 0, 0.3317, 0], ["Ac", "4h", 0, 0.1665, 0.5], ["Np", "2d", 0, 0.5, 0.5], ["S", "4i", 0.2442, 0, 0.692], ["S", "8j", 0.2236, 0.34, 0.691]], "relaxed_in": "r²SCAN+rVV10", "starting_structure": "a calculated one from the Alexandria database"}, "values": {"is_altermagnet": false, "largest_spin_moment_within_a_sphere_μB": 3.67}, "ground_state": {"method": "r²SCAN+rVV10", "program": "dft", "energy_above_hull_meV_per_atom": 7, "magnetic_order": "antiferromagnetic"}, "notes_on_the_results": {"notes": ["In the calculated order, spins are opposed in 2/3 of the Np–Np pairs at 7.56 Å and in none at 8.43 Å. The real crystal's pattern can be another.", "It isn't an altermagnet, since a translation takes one spin's atoms to the other's, which makes the two spins' bands the same at every k-point. None of the orders that were searched is one.", "The remaining notes are on the crystal's structure and ground state.", "The spins lie 7.6 Å or more apart and hardly couple, so they would be paramagnetic at all but the lowest temperatures."]}}